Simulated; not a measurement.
{"formula": "Ag5(PO4)Se", "space_group": "P4/nmm", "property": "doping limits", "method": {"name": "r²SCAN supercells of the charged native defects, at one k-point, corrected for their size, and set against HSE06's band edges", "program": "VASP 6.6.1, with our DFT code for the band edges and the permittivity, and pydefect 0.10.1 for the correction", "known_error": "Where two crystals' limits differed by 0.75 eV or more, the one with the lower value had reached the higher measured carrier density in 26 of 26 p-type pairs, mostly against three oxides, and 36 of 47 n-type ones, and in wide gaps the limits can be too hopeful by 0.7 eV or more."}, "notes": ["The limits are from vacancies of Ag, P, O and Se; the vacancy of a whole PO₄ ion; interstitial Ag, P, O and Se; the antisites O on Ag, O on P, Se on Ag, Se on P, Ag on O, Ag on Se, P on O, P on Ag and P on Se. Net charges are in brackets, with any spin. With its electrons paired, each is taken at its usual charges, or, if it has none, at growing charges of both signs, up to one that is too great for it, and beyond 4 only as far as its ions' full charges lead. Unpaired electrons are tried where one of those states has a level for them. A listed state needn't be the defect's stable one anywhere in the gap, and at a high charge may include carriers that the host traps beside it. No molecular ion was calculated as an interstitial. The supercell has 66 atoms, and its images lie 9.7 Å apart. There, at one mean-value k-point, away from Γ, VASP relaxed 119 defect structures with PBEsol, and then, with r²SCAN, each defect's best at each charge that it held. A relaxation stops, often at its first step in the second functional, once it is predicted to gain under 4 meV more in the first or 8 meV in the second, and that gain is counted. One that runs out of steps may have up to 50 meV left. The size correction (after Kumagai and Oba) uses a static permittivity of 10.4 to 15.1 by axis.", "A limit is the Fermi level at which the first of these native defects costs nothing, and says nothing of whether a dopant dissolves or is shallow.", "The remaining notes are on the crystal's structure and ground state.", "r²SCAN puts Cu's and Ag's filled d levels too high, so such a compound's gap is typically 0.8 to 1.5 eV too narrow, and can close."], "structure": {"origin_choice": 2, "cell": {"a": 6.872, "c": 7.29}, "sites": [["Ag", "2c", 0.25, 0.25, 0.0308], ["Ag", "8j", 0.032, 0.032, 0.3053], ["P", "2a", 0.75, 0.25, 0], ["O", "8i", 0.25, 0.5656, 0.8775], ["Se", "2c", 0.25, 0.25, 0.5082]], "relaxed_in": "r²SCAN", "starting_structure": "a calculated one from the Materials Project"}, "values": {"host_band_gap_eV": 1.35, "p_type_limit_above_valence_band_eV": 0.18, "n_type_limit_below_conduction_band_eV": -0.18, "growth_for_these_limits": "the best for each doping"}, "ground_state": {"method": "r²SCAN", "program": "our DFT code", "energy_above_hull_meV_per_atom": 0, "magnetic_order": "none"}, "notes_on_the_results": {"notes": ["Aligned by the mean electrostatic potential, HSE06's valence-band top lies 0.53 eV below r²SCAN's, and its conduction-band bottom 0.22 eV above r²SCAN's, whose gap is 0.60 eV with the supercell's settings. The chemical potentials are bounded by the crystal's competing phases, calculated in our DFT code with r²SCAN at 0 K, and by O₂ at 1000 K and 1 bar, with free energies from CODATA and the NIST-JANAF tables. Any lower form of its own formula is ignored.", "p-type limit: 0.18 eV, counted from the valence-band top into the gap. With the Fermi level there, interstitial Ag (+) costs nothing. By HSE06's edges that is too near the edge to tell whether p-type doping is hindered. This is in the growth that favours p-type doping most, with chemical potentials, counted from the elements at 0 K, of −0.27 eV for Ag, −4.97 eV for P, −1.10 eV for O and 0.00 eV for Se, in equilibrium with O₂ gas at 1000 K and 1 bar, elemental Se and solid AgPO₃ from the Materials Project.", "In that growth, with the Fermi level at the valence-band top, the formation energies, in the order in which the donors would pin it, are −0.18 eV for interstitial Ag (+), 1.94 eV for the PO₄ vacancy (3+), 0.85 eV for Ag on Se (+), 0.94 eV for Se on Ag (+), 0.99 eV for Se on P (+), 5.39 eV for interstitial P (3+), 4.46 eV for P on Ag (2+), 2.45 eV for Ag on O (+), 5.39 eV for interstitial P (2+, spin 1/2), 8.72 eV for P on O (3+), 3.13 eV for O on Ag (+), 7.64 eV for P on O (2+, spin 1/2), 4.89 eV for P on Ag (+, spin 1/2), 5.76 eV for interstitial P (+, spin 1), 7.54 eV for P on O (+, spin 1) and 9.92 eV for O on P (+). Where a defect costs more at a greater charge, by these energies it never takes that charge with the Fermi level in the gap. Interstitial Ag (+) has 8 Ag at 2.88 Å, 4 O at 3.03 Å and 4 Se at 3.45 Å.", "n-type limit: −0.18 eV, counted from the conduction-band bottom into the gap, and so inside the band. Only with the Fermi level there would the Ag vacancy (−) cost nothing. By HSE06's edges that is too near the edge to tell whether n-type doping is hindered. This is in the growth that favours n-type doping most, with chemical potentials, counted from the elements at 0 K, of 0.00 eV for Ag, −3.22 eV for P, −1.77 eV for O and −0.40 eV for Se, in equilibrium with elemental Ag, solid Ag₂Se from the Materials Project and solid AgPO₃ from the Materials Project.", "In that growth, with the Fermi level at the conduction-band bottom, the formation energies, in the order in which the acceptors would pin it, are 0.18 eV for the Ag vacancy (−), 1.27 eV for interstitial Se (2−), 2.37 eV for interstitial O (2−), 1.27 eV for interstitial Se (−, spin 1/2), 3.89 eV for Ag on Se (3−), 4.50 eV for O on Ag (3−), 3.48 eV for O on Ag (2−, spin 1/2), 2.00 eV for O on Ag (−), 2.31 eV for Ag on Se (−), 11.73 eV for the P vacancy (5−), 2.39 eV for interstitial O (−, spin 1/2), 10.78 eV for the P vacancy (4−, spin 1/2), 3.46 eV for P on Se (−), 3.62 eV for Ag on O (−), 11.56 eV for O on P (3−), 5.20 eV for P on O (−), 10.89 eV for O on P (2−, spin 1/2) and 10.87 eV for O on P (−, spin 1). Where a defect costs more at a greater charge, by these energies it never takes that charge with the Fermi level in the gap. For Ag on O (3−) there is only a rough estimate from PBEsol, by which it would pin the Fermi level later. Around the Ag vacancy (−), its 4 nearest O (at first 2.44 Å away) move about 0.1 Å outwards, and its 4 nearest Ag (at first 2.91 Å away) move about 0.05 Å inwards.", "The O vacancy (2+), the O vacancy (+), the Se vacancy (2+), the Se vacancy (+), interstitial P (5+), interstitial P (4+), O on Ag (3+), O on Ag (2+), O on P (3+), O on P (2+), Se on Ag (3+), Se on Ag (2+), Ag on O (3+), Ag on O (2+), Ag on Se (3+), Ag on Se (2+), P on O (5+), P on O (4+), P on Ag (4+) and P on Ag (3+) are left out, since each doesn't hold that charge here, and takes electrons from the valence band or from distant atoms. The Se vacancy (2−), the Se vacancy (−), O on P (5−), O on P (4−), Ag on Se (2−), P on O (3−) and P on O (2−) are left out, since each doesn't hold that charge here, and gives electrons to the conduction band or to distant atoms. Whether a defect holds a charge was tested only in PBEsol or r²SCAN, so a state that is left out might be held with the Fermi level between r²SCAN's band edge and HSE06's. Both limits lie beyond r²SCAN's own band edges, so such a state could pin the Fermi level sooner. A hole or an electron in a wide orbital that is made of a band's own states is taken to move with that band's edge from r²SCAN to HSE06. The formation energies above include that change, which is 1.05 eV for O on Ag (+), 1.05 eV for O on P (+), 1.05 eV for P on O (3+), 0.44 eV for Ag on O (−), 0.44 eV for Ag on Se (−) and 0.88 eV for Ag on Se (3−)."]}, "run_times": {"this_property": ["Our DFT code, r²SCAN single point (22 atoms, 36 k-points): 24 s on 4 vCPUs (Intel Xeon).", "Our DFT code, HSE06 single point with band energies (22 atoms, 54 k-points, bands at 1 k-point): 3.4 min on 16 vCPUs (Intel Xeon).", "Our DFT code, r²SCAN single point with band energies (22 atoms, 54 k-points, bands at 4 k-points): 37 s on 4 vCPUs (Intel Xeon).", "Our DFT code, r²SCAN DFPT Γ-point phonons, permittivity and Born charges with their ground state (22 atoms, 5×5×5 k-mesh, 8×8×8 k-mesh for the density and further k-points of its own for the field's response): 18 s on one H100 GPU.", "pydefect, finite-size charge corrections, 157 runs: 2 to 3 s each on 4 vCPUs, summing to 5.6 min.", "Its runs, timed or not, include those on the perfect crystal, and any on an element, but not those behind its hull of competing phases."]}}